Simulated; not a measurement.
{"formula": "CoSnS", "space_group": "Pmn2_1", "property": "electric field gradients and quadrupole couplings", "method": {"name": "r²SCAN", "program": "dft", "known_error": "In our tests on 74 crystals, 83 quadrupole couplings of various elements lay typically 10% from the measured ones, and within 25% four times in five, though small ones can be far off."}, "notes": ["The gradients are for atoms at rest. Vzz is the tensor's principal value of largest size. A coupling is the size of eQVzz/h, for the isotope's tabulated quadrupole moment Q (Stone, IAEA, INDC(NDS)-0833, 2021).", "Spin–orbit coupling is left out, which can move the gradients at and beside Sn. In our tests it moved some heavy elements' by next to nothing, and Bi's in Bi₂Se₃ by over half.", "The remaining notes are on the crystal's structure and ground state.", "r²SCAN puts the magnetic metals Cr, Fe and Co too low in energy beside many of their compounds, so this crystal's energy above the hull may be too high."], "caution": "Some of these results are doubtful; see the notes after them.", "structure": {"cell": {"a": 3.263, "b": 5.163, "c": 5.931}, "sites": [["Co", "2a", 0, 0.1923, 0], ["Sn", "2a", 0, 0.4434, 0.365], ["S", "2a", 0, 0.0474, 0.6378]], "relaxed_in": "r²SCAN", "starting_structure": "a calculated one from the Alexandria database"}, "values": {"sites": {"Co": {"Vzz_1e21_V_per_m2": -5.39, "asymmetry": 0.45, "Vzz_axis": "towards a neighbouring S", "isotope": "59Co", "quadrupole_coupling_size_MHz": 54.7, "highest_NQR_line_MHz": 11.5}, "Sn": {"Vzz_1e21_V_per_m2": -24.0, "asymmetry": 0.52}, "S": {"Vzz_1e21_V_per_m2": -3.28, "asymmetry": 0.74, "isotope": "33S", "quadrupole_coupling_size_MHz": 5.51, "highest_NQR_line_MHz": 2.99}}}, "ground_state": {"method": "r²SCAN", "program": "dft", "energy_above_hull_meV_per_atom": 48, "magnetic_order": "none"}, "notes_on_the_results": {"notes": ["By Löwdin's projections, Co's d orbitals hold 7.96 electrons, and dxy + dx²−y² − (dxz + dyz)/2 − dz² is −0.14, with z along the axis of Vzz. These counts move charge from anions to cations, so they compare only between sites with like neighbours, and to about 0.03 electron. A positive imbalance makes Vzz more positive, but uneven p orbitals, which aren't counted, often outweigh it.", "At Sn and S, a coarser mesh of k-points may change the gradient by up to a quarter, or by 0.04 × 10²¹ V/m² where it is small.", "The remaining notes are on the crystal's structure and ground state.", "Another structure of this formula, one built by analogy with a form of CoGeS, in space group P2_1/c, lies 44 meV per atom below the crystal."]}, "run_times": {"this_property": ["r²SCAN single point with electric field gradients (6 atoms, 3,960 k-points): 25 s on 16 vCPUs (AMD EPYC).", "r²SCAN single point with electric field gradients (6 atoms, 1,872 k-points): 29 s on 4 vCPUs (AMD EPYC).", "r²SCAN single point (6 atoms, 840 k-points): 23 s on 4 vCPUs (AMD EPYC).", "Together these used 10 vCPU-minutes."]}}